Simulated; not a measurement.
{"formula": "RbK2TlCl4", "space_group": "P2/m", "property": "refractive index and optical absorption", "method": {"name": "r²SCAN+rVV10 by independent particles, moved to HSE06's gap, without excitons, local fields, phonons or spin–orbit coupling", "program": "dft", "known_error": "In our tests on 54 crystals with direct gaps over 1.2 eV, it missed the refractive index measured below the gap by 3% on average, while Abbe numbers were about a quarter too high, and absorption near the edge was often only half the measured."}, "notes": ["If p, d or f levels of Tl form a band edge, spin–orbit coupling mixes them, which can shrink the spread between polarisations.", "The onsets share the error of HSE06's gap. In our tests on ten halides of Tl or Pb, HSE06 without spin–orbit coupling missed the measured gap by 0.3 eV on average, either way.", "In our tests on five halides of Tl or Pb, HSE06's gap with the coupling was 0.4 to 1.0 eV narrower than the measured one.", "Coordinates of k are in the reciprocal axes of the conventional cell.", "The remaining notes are on the crystal's structure and ground state.", "Without spin–orbit coupling, the gap in r²SCAN+rVV10 of a halide of Tl or Pb is typically about 10% too narrow.", "With spin–orbit coupling a gap in r²SCAN+rVV10 is usually too narrow, so it needn't be nearer the real one than the gap without."], "caution": "Some of these results are doubtful; see the notes after them.", "values": {"refractive_index_at_long_wavelengths": 1.68, "electronic_permittivity": 2.83, "refractive_index_at_589_nm": 1.71, "birefringence_at_long_wavelengths": 0.007, "birefringence_at_589_nm": 0.008, "abbe_number": 31, "onset_of_direct_absorption_at_1_per_μm_eV": 5.21, "onset_above_band_gap_eV": 0.09, "onset_of_direct_absorption_at_10_per_μm_eV": 5.49, "direct_absorption_at_589_nm_per_μm": 0, "efficiency_of_an_ideal_solar_cell_0.5_μm_thick_by_direct_absorption_percent": 0.0}, "structure": {"cell": {"a": 7.736, "b": 4.471, "c": 7.815, "beta": 109.26}, "sites": [["Rb", "1a", 0, 0, 0], ["K", "1f", 0, 0.5, 0.5], ["K", "1g", 0.5, 0, 0.5], ["Tl", "1e", 0.5, 0.5, 0], ["Cl", "2m", 0.2483, 0, 0.7388], ["Cl", "2n", 0.2565, 0.5, 0.2623]], "relaxed_in": "r²SCAN+rVV10", "starting_structure": "a calculated one from the Alexandria database"}, "ground_state": {"method": "r²SCAN+rVV10", "program": "dft", "energy_above_hull_meV_per_atom": 12, "magnetic_order": "none"}, "notes_on_the_results": {"notes": ["Every transition is moved up by 0.63 eV, which makes the least direct gap 5.16 eV, as in HSE06. The band gap in HSE06 is 5.12 eV, and without phonons nothing is absorbed between the two.", "The transition across r²SCAN+rVV10's least direct gap, at the zone-boundary point k = (0.5, 0, 0), is allowed: its Kane energy 2|p|²/m is 1.42 eV, as a mean over polarisations.", "Some polarisation reaches 1 per μm at 5.17 eV, and at 5.44 eV all of them do, a spread of 0.27 eV. The first polarisation lies nearly perpendicular to the bc plane and the last along b, 90° apart.", "Up to 12 eV, the mean ε₂, smoothed by 0.1 eV, has peaks of 3.8 at 6.7 eV, 3.6 at 7.1 eV, 2.2 at 8.6 eV and 2.9 at 9.9 eV.", "Spin–orbit coupling, which is left out, narrows the least direct gap by 0.25 eV, and may move the onsets by as much."]}, "run_times": {"this_property": ["HSE06 single point with band energies (8 atoms, 30 k-points, bands at 9 k-points): 13 s on 16 vCPUs (AMD EPYC).", "r²SCAN+rVV10 single point with independent-particle optics (8 atoms, 60 k-points, 30-point k-mesh for the optics, 79 bands, k·p interpolation between the k-points): 19 s on 4 vCPUs (AMD EPYC).", "r²SCAN+rVV10 single point with independent-particle optics (8 atoms, 60 k-points, 1 k-point for the optics, 25 empty bands): 13 s on 4 vCPUs (AMD EPYC).", "Together these used 5.6 vCPU-minutes."]}}